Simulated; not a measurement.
{"formula": "Ca2Au4GaAl3", "space_group": "P-4m2", "property": "orbital make-up of the electronic states", "method": {"name": "r²SCAN, with Löwdin's projections of the states", "program": "our DFT code", "known_error": "In our tests on 61 crystals, our DFT code and VASP agreed within 0.05 eV on a centre and 1 point on a share nine times in ten, but another choice of orbitals often changes a share by 10 to 60% of itself, and typically moves a centre by 0.1 eV, or by 0.3 for an early metal's d and 0.7 for a metal's p."}, "notes": ["Our DFT code projects the states on free atoms' orbitals, made orthogonal by Löwdin's method, and our own script averages over energy, so counts and shares are approximate.", "A shell's centre is the mean energy of the middle 80% of its filled states, over all its element's atoms, and its marks are the means around their 10% and 90% points. Its count includes its share of the bonds, so a formally empty shell has one too.", "Energies are from the Fermi level, and states are counted down to −12 eV, or −17 for Ga 4s, Ga 4p and Al 3p. A shell may have gaps between its marks, so its centre is a mean and needn't be a level. Weight in a distant band can pull a mark far out, and the centre too.", "Densities of states are of both spins, and are converged to about 5%, except beside narrow peaks and in dips. Those at the Fermi level are averaged over about 0.1 eV, so beside a steep edge they take in its tail.", "The rest of the states lies in shells that aren't named, such as most elements' outer s, or in no orbital, as between the atoms. Most metals' empty p shells aren't projected on, so their neighbours' counts and shares take in part of that weight.", "The empty d shell of Ca is projected on for the shares, and not for the counts.", "The d shell of Ca is wide enough to take in part of the neighbours' states, so its weight at the Fermi level can be too high.", "These states are calculated without spin–orbit coupling, which would split Au 5d."], "structure": {"cell": {"a": 4.376, "c": 10.523}, "sites": [["Ca", "2g", 0, 0.5, 0.2515], ["Au", "1a", 0, 0, 0], ["Au", "1b", 0.5, 0.5, 0], ["Au", "2g", 0, 0.5, 0.6352], ["Ga", "1c", 0.5, 0.5, 0.5], ["Al", "1d", 0, 0, 0.5], ["Al", "2g", 0, 0.5, 0.8724]], "relaxed_in": "r²SCAN", "starting_structure": "a calculated one from the Alexandria database"}, "values": {"filled_shells": {"Au 5d": {"electrons_per_atom": 9.6, "centre_eV": -5.44, "lower_mark_eV": -6.6, "upper_mark_eV": -4.2}, "Ga 4s": {"electrons_per_atom": 1.3, "centre_eV": -6.52, "lower_mark_eV": -9.4, "upper_mark_eV": -1.8}, "Ga 4p": {"electrons_per_atom": 2.6, "centre_eV": -3.24, "lower_mark_eV": -7.2, "upper_mark_eV": -0.4}, "Al 3p": {"electrons_per_atom": 2.5, "centre_eV": -3.2, "lower_mark_eV": -7.0, "upper_mark_eV": -0.4}}, "states_at_the_fermi_level_per_eV_per_atom": 0.38, "mean_states_per_eV_per_atom_in_ranges_from_the_fermi_level": {"−1.5 to 0 eV": 0.4, "−0.3 to 0 eV": 0.42, "0 to 0.3 eV": 0.36, "0 to 1.5 eV": 0.34}, "shares_at_the_fermi_level_percent": {"Al 3p": 39, "Ca 3d": 22, "Ga 4p": 12, "Au 5d": 9, "Ga 4s": 1, "the rest": 16}, "states_at_the_fermi_level_per_eV_per_atom_of_its_element": {"Ca 3d": 0.42, "Au 5d": 0.089, "Ga 4s": 0.037, "Ga 4p": 0.45, "Al 3p": 0.5}}, "ground_state": {"method": "r²SCAN", "program": "our DFT code", "energy_above_hull_meV_per_atom": 13, "magnetic_order": "none"}, "notes_on_the_results": {"notes": ["Within 1.5 eV of the Fermi level the density of states, per eV and atom and averaged over about 0.1 eV, is highest (0.50) at −0.40 eV. Within 1.5 eV of the Fermi level it is lowest (0.28) at +1.25 eV."]}, "run_times": {"this_property": ["Our DFT code, r²SCAN single point with density of states, 2 runs (10 atoms, 256 k-points, 1,575-point k-mesh for the density of states): 23 to 27 s each on 16 vCPUs (AMD EPYC).", "Of these, the runs added for the analysis of the shells (methods run: r²SCAN) used 6.1 vCPU-minutes.", "Of these, the runs added for the analysis of the Fermi level (methods run: r²SCAN) used 7.2 vCPU-minutes.", "A calculation may also rest on runs that weren't added for it."]}}